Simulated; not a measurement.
{"formula": "PdPtBi", "space_group": "C2/m", "property": "optical response and colour of a metal", "method": {"name": "r²SCAN", "program": "dft", "known_error": "In our tests on 21 metals, its reflectance near 633 nm missed the measured one by 4 percentage points in the median, but by 19 to 28 in copper, TiN and AuAl₂, and in an earlier test by 38 in VN."}, "notes": ["The spectrum is that of independent particles, without local fields or spin–orbit coupling. The free electrons' damping isn't calculated, but taken as 0.1 eV. The transitions between bands are smeared by 0.1 eV, and their lifetimes, which would smooth peaks and dips, are left out.", "A reflectance is a flat surface's at normal incidence, and the colour is that of its mirror reflection in daylight. They and ε are means over polarisations. The film is free-standing and has that mean ε, and the sunlight is AM1.5G. The sphere is far smaller than the wavelength, and a value for a range is a mean over photon energy.", "The lowest plasmon is taken as the first energy at which ε₁ rises through zero with an ε₂ under 2, or under 5 if that zero is sharp. The strongest peak of energy loss can lie far higher. Over 8 eV ε₁ often grazes zero, so the plasmon can be many eV wide, and another zero could have counted. Its energy hasn't been tested against measurement."], "values": {"unscreened_plasma_energy_of_free_electrons_eV": 4.83, "least_unscreened_plasma_energy_over_polarisations_eV": 3.97, "polarisation_of_plasmon_and_onset": "in the direction in which the crystal conducts best", "lowest_plasmon_eV": 11.35, "interband_onset_eV": null, "reflectance_percent": {"450 nm": 54, "550 nm": 59, "633 nm": 63, "650 nm": 64}, "permittivity_at_633_nm": {"ε1": -8.5, "ε2": 20}, "interband_ε2": {"0.5 eV": 63, "0.75 eV": 48, "1 eV": 44, "1.25 eV": 36, "1.5 eV": 29, "2 eV": 19, "3 eV": 12, "5 eV": 7.1}, "plasmonic_quality_−ε1/ε2_at_633_nm": 0.42, "colour_CIELAB": {"L*": 81, "a*": 2, "b*": 5, "C*": 5}, "sunlight_absorbed_by_an_opaque_piece_percent": 36, "daylight_through_a_10_nm_film_percent": 25, "width_of_hyperbolic_range_eV": 0.0, "absorption_of_a_small_sphere_in_water_um2_per_um3": {"400 to 700 nm": 17, "700 to 1350 nm": 4.2}, "mean_interband_ε2_from_800_to_2500_nm": 43}, "structure": {"cell": {"a": 9.124, "b": 4.025, "c": 6.864, "beta": 104.48}, "sites": [["Pd", "4i", 0.0955, 0, 0.2046], ["Pt", "4i", 0.3737, 0, 0.076], ["Bi", "4i", 0.1777, 0, 0.6727]], "relaxed_in": "r²SCAN", "starting_structure": "a calculated one from the Alexandria database"}, "ground_state": {"method": "r²SCAN", "program": "dft", "energy_above_hull_meV_per_atom": 43, "magnetic_order": "none"}, "notes_on_the_results": {"notes": ["The free electrons' plasma energy is 4.83 eV (5.4 perpendicular to the bc plane, 5.0 along b and 4.0 along c). The plasmon is given for light polarised in the direction in which the crystal conducts best. With the transitions between bands, the lowest plasmon lies at 11.35 eV, where that polarisation's ε₁ rises through zero and ε₂, with the free electrons' part, is 1.9.", "For light polarised in the direction in which the crystal conducts best, the ε₂ of the transitions between bands is already over 1 at 0.3 eV, the lowest energy that is looked at, so no onset is given. A clear window, in which it stays under 1 just above the plasmon, is looked for only where the plasmon lies under 5 eV.", "At 633 nm, depending on the polarisation, the reflectance runs from 59 to 66%, a contrast of 7 points.", "The absorption of a small sphere of it in water has no strong, clear peak between 0.5 and 5 eV, but rises to 71 μm² per μm³ by 5 eV. The sphere's plasmon needs ε₁ near −3.5 and a small ε₂."]}, "run_times": {"this_property": ["r²SCAN single point with independent-particle optics (6 atoms, 576 k-points, 108 bands, k·p interpolation between the k-points): 3.2 min on 4 vCPUs (Intel Xeon)."]}}